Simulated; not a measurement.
{"formula": "Nb2RuAl3", "space_group": "P6_3/mmc", "property": "electric field gradients and quadrupole couplings", "method": {"name": "r²SCAN", "program": "dft", "known_error": "In our tests on 74 crystals, 83 quadrupole couplings of various elements lay typically 10% from the measured ones, and within 25% four times in five, though small ones can be far off."}, "notes": ["The gradients are for atoms at rest. Vzz is the tensor's principal value of largest size. A coupling is the size of eQVzz/h, for the isotope's tabulated quadrupole moment Q (Stone, IAEA, INDC(NDS)-0833, 2021)."], "caution": "Some of these results are doubtful; see the notes after them.", "values": {"sites": {"Nb": {"Vzz_1e21_V_per_m2": 1.37, "asymmetry": 0.0, "isotope": "93Nb", "quadrupole_coupling_size_MHz": 10.6, "highest_NQR_line_MHz": 1.76}, "Ru": {"Vzz_1e21_V_per_m2": 0.64, "asymmetry": 0.0, "isotope": "101Ru", "quadrupole_coupling_size_MHz": 7.06, "highest_NQR_line_MHz": 2.12}, "Al": {"Vzz_1e21_V_per_m2": -1.47, "asymmetry": 0.21, "Vzz_axis": "along c", "isotope": "27Al", "quadrupole_coupling_size_MHz": 5.22, "highest_NQR_line_MHz": 1.55}}}, "structure": {"cell": {"a": 5.174, "c": 7.997}, "sites": [["Nb", "4f", "1/3", "2/3", 0.071], ["Ru", "2a", 0, 0, 0], ["Al", "6h", 0.8315, 0.663, 0.25]], "relaxed_in": "r²SCAN", "starting_structure": "a calculated one from the Alexandria database"}, "ground_state": {"method": "r²SCAN", "program": "dft", "energy_above_hull_meV_per_atom": 23, "magnetic_order": "none"}, "notes_on_the_results": {"notes": ["By Löwdin's projections, Al's p orbital along the axis of Vzz holds 0.86 electrons, and the two across it 0.74 each on average. These counts move charge from anions to cations, so they compare only between sites with like neighbours, and to about 0.03 electron. In our tests an imbalance of under 0.2 electron followed the gradient poorly.", "At Nb and Ru, a coarser mesh of k-points may change the gradient by up to a quarter, or by 0.04 × 10²¹ V/m² where it is small."]}, "run_times": {"this_property": ["r²SCAN single point with electric field gradients (12 atoms, 1,152 k-points): 6 s on 16 vCPUs (AMD EPYC).", "r²SCAN single point with electric field gradients (12 atoms, 700 k-points): 11 s on 4 vCPUs (AMD EPYC).", "r²SCAN single point (12 atoms, 700 k-points): 17 s on 4 vCPUs (AMD EPYC).", "Together these used 3.5 vCPU-minutes."]}}